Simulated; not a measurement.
{"material": "amorphous Hf₆₅Zr₁₉Y₁₁Ti₅ oxide", "family": "amorphous high-κ oxides", "design": {"base": "Hf", "second": "Zr", "second_percent": 19, "third": "Y", "third_percent": 11, "fourth": "Ti", "fourth_percent": 5, "nitrogen": 0}, "nominal_atomic_percent": {"Hf": 22.07, "O": 66.04, "Ti": 1.7, "Y": 3.74, "Zr": 6.45}, "method": "One cell of this glass, which learned potentials quenched from the melt and DFT then relaxed. One cell's values scatter about the glass's. Springs kept the hot anions from pairing. So fast a quench leaves more disorder than a real glass has, and the composition may really crystallise or unmix. VASP then calculated the cells in r²SCAN+rVV10 at one k-point, without spin. A cell counts as relaxed if no force is over 0.15 eV/Å. A learned potential proposes how the ions follow a strain or a field, and directions in which it slides are pinned. That can leave one cell's modulus a fifth too high. The moduli are Voigt's averages, an upper bound. Neighbours are counted within 1.32 times the cation's usual distance to its three nearest anions, and their means are over the cations. The mean bond length averages each kind of bond's median. The formation energy is from the elements' crystals and molecules, whose runs had their own cutoff and k-meshes, with no correction. The electrons' responses are plain r²SCAN's. The spectrum is of independent electrons on a finer mesh, with the empty bands raised by HSE06's shift. Tauc's line is fitted where α is 30,000 to 200,000 per cm, and no gap is given where it ends well below the cells' lowest transitions. The index is at 633 nm, from ε∞ in a finite field, with that spectrum's dispersion.", "check_against_measurements": {"summary": "Against measurements on dense films and bulk glasses of oxides and oxynitrides, this method's mean error, and its root-mean-square error in a change, were: density 1% low and 5% (45 cases); Young's modulus 18% low and 21% (29 cases); index 1% high and 3% (34 cases); dielectric constant κ 3% low and 37% (76 cases); Tauc gap 13% low and 23% (31 cases, and 1 with no value). Over amorphous materials of all sorts, they were 1% high and 2% for 50 bond lengths, and 1% high and 13% for 53 coordination numbers. No formation energy or thermal conductivity was compared.", "properties": {"density": {"bar": "met", "least_change_taken_as_resolved": "12%"}, "Young's modulus": {"bar": "missed, with an error in a change of 21% (23% among films), against a bar of 11% and 64% for predicting no change", "least_change_taken_as_resolved": "26%"}, "refractive index": {"bar": "missed, with an error in a change of 4.1% among films, against a bar of 3.5% and 19% for predicting no change", "least_change_taken_as_resolved": "7%"}, "dielectric constant κ": {"bar": "missed, with an error in a change of 37% (45% among films), against a bar of 15% and 90% for predicting no change", "least_change_taken_as_resolved": "57%"}, "Tauc gap": {"bar": "missed, with an error in a change of 23%, against a bar of 9% and 39% for predicting no change", "least_change_taken_as_resolved": "26%"}, "mean bond length": {"bar": "missed, with an error in a change of 2.7% among films, against a bar of 2% and 22% for predicting no change", "least_change_taken_as_resolved": "4%"}, "mean coordination number": {"bar": "missed, with an error in a change of 13% (15% among films), against a bar of 10% and 69% for predicting no change", "least_change_taken_as_resolved": "17%"}}}, "atoms_in_the_cell": {"Hf": 22, "O": 66, "Ti": 2, "Y": 4, "Zr": 6}, "density_g_per_cm3": 8.1, "youngs_modulus_gpa": 130.005, "mean_coordination": 6.588, "mean_bond_length_angstrom": 2.144, "formation_energy_ev_per_atom": -3.711, "static_dielectric_constant": 24.026, "refractive_index": 2.124, "tauc_gap_ev": 4.83, "bulk_modulus_gpa": 124.047, "shear_modulus_gpa": 49.046, "electronic_dielectric_constant": 4.372, "hse06_gap_between_levels_at_gamma_ev": 4.43, "failures": [], "structure_from_the_learned_potential": {"cubic_cell_side_angstrom": 10.755, "positions_angstrom": {"Hf": [[4.76, 10.69, 6.606], [4.033, 9.809, 3.599], [9.816, 2.265, 4.1], [1.458, 6.237, 0.861], [0.791, 9.107, 3.256], [2.269, 8.421, 6.642], [10.183, 1.975, 8.794], [1.844, 4.224, 8.5], [10.34, 0.188, 0.917], [2.344, 0.14, 8.888], [9.75, 5.639, 3.812], [5.487, 1.946, 3.896], [2.107, 1.715, 2.512], [4.228, 4.133, 1.431], [5.815, 6.394, 4.024], [5.293, 0.561, 0.867], [7.325, 4.591, 1.68], [2.478, 4.585, 4.285], [9.197, 7.562, 1.213], [5.162, 2.574, 9.204], [10.664, 8.573, 9.45], [10.371, 3.467, 0.925]], "O": [[6.455, 1.058, 10.006], [1.263, 2.741, 4.166], [2.723, 8.571, 2.715], [5.628, 8.273, 3.614], [4.102, 5.642, 4.76], [0.246, 3.634, 9.698], [3.642, 3.192, 3.203], [8.643, 9.272, 5.524], [5.759, 10.737, 4.72], [9.511, 1.729, 10.698], [3.585, 10.608, 10.486], [3.949, 1.245, 8.159], [1.363, 2.128, 7.986], [4.658, 9.518, 1.586], [9.019, 3.73, 2.679], [10.527, 5.437, 1.646], [5.427, 5.745, 2.045], [5.994, 6.446, 8.594], [7.677, 8.651, 1.912], [1.937, 0.093, 3.896], [3.829, 1.322, 5.369], [10.63, 1.829, 2.235], [3.857, 3.963, 8.576], [1.701, 3.21, 1.198], [0.664, 5.326, 7.35], [9.874, 10.251, 2.787], [6.415, 6.219, 5.88], [3.841, 7.649, 10.738], [9.384, 9.34, 0.134], [4.055, 0.904, 2.612], [8.03, 1.55, 4.695], [1.547, 0.019, 1.292], [9.29, 6.406, 5.648], [6.141, 9.17, 7.395], [3.444, 6.916, 7.43], [9.585, 3.92, 5.214], [10.003, 7.565, 3.078], [2.172, 5.492, 9.996], [6.16, 9.057, 9.987], [6.011, 3.17, 5.468], [6.365, 1.004, 7.383], [7.704, 5.92, 3.227], [0.812, 8.726, 5.172], [4.287, 2.328, 0.321], [2.609, 3.765, 6.19], [8.503, 4.072, 0.07], [7.618, 6.414, 0.446], [5.992, 3.302, 2.421], [6.612, 0.754, 2.371], [0.4, 8.38, 7.528], [0.91, 5.682, 4.29], [6.527, 3.678, 8.093], [8.665, 5.953, 8.098], [10.6, 1.063, 5.6], [1.887, 8.98, 9.697], [5.847, 4.298, 10.675], [9.11, 3.358, 7.648], [3.638, 9.479, 7.951], [3.727, 9.164, 5.473], [8.871, 0.776, 7.701], [0.296, 0.143, 9.425], [8.868, 9.058, 8.272], [1.717, 10.548, 6.909], [0.964, 8.219, 1.173], [10.322, 6.872, 10.29], [2.779, 5.454, 2.138]], "Ti": [[9.755, 5.063, 6.85], [2.821, 9.137, 0.701]], "Y": [[4.812, 4.999, 6.829], [7.78, 7.57, 6.847], [7.655, 9.978, 3.615], [5.889, 7.773, 1.134]], "Zr": [[7.247, 10.3, 8.726], [10.135, 9.967, 6.544], [7.406, 5.089, 9.421], [7.578, 2.395, 6.564], [1.908, 1.698, 5.896], [4.678, 7.926, 8.853]]}}, "structure_relaxed_by_dft": {"cubic_cell_side_angstrom": 10.703, "positions_angstrom": {"Hf": [[4.759, 10.644, 6.575], [4.044, 9.79, 3.594], [9.73, 2.231, 4.089], [1.412, 6.196, 0.785], [0.792, 9.049, 3.236], [2.274, 8.364, 6.611], [10.129, 2.032, 8.808], [1.901, 4.159, 8.496], [10.294, 0.172, 0.919], [2.331, 0.142, 8.868], [9.594, 5.617, 3.81], [5.613, 1.905, 3.879], [2.133, 1.714, 2.52], [3.898, 4.221, 1.132], [5.697, 6.329, 3.947], [5.271, 0.624, 0.878], [7.158, 4.506, 1.61], [2.439, 4.552, 4.206], [9.186, 7.443, 1.191], [5.179, 2.545, 9.081], [10.6, 8.544, 9.367], [10.285, 3.453, 0.99]], "O": [[6.465, 1.115, 9.976], [1.254, 2.714, 4.147], [2.734, 8.554, 2.69], [5.591, 8.21, 3.53], [3.994, 5.672, 4.763], [0.307, 3.679, 9.736], [3.582, 3.273, 3.016], [8.606, 9.221, 5.518], [5.76, 10.631, 4.7], [9.458, 1.732, 10.681], [3.594, 10.565, 10.432], [3.903, 1.23, 8.074], [1.352, 2.158, 7.985], [4.644, 9.496, 1.565], [9.014, 3.733, 2.736], [10.416, 5.475, 1.627], [5.28, 5.632, 1.957], [6.042, 6.443, 8.494], [7.683, 8.511, 1.895], [1.963, 0.096, 3.881], [3.85, 1.32, 5.304], [10.58, 1.79, 2.245], [3.878, 3.904, 8.439], [1.66, 3.236, 1.245], [0.717, 5.329, 7.426], [9.827, 10.181, 2.79], [6.378, 6.236, 5.778], [3.815, 7.612, 10.664], [9.363, 9.242, 0.15], [4.1, 0.946, 2.625], [7.907, 1.546, 4.616], [1.555, 0.001, 1.293], [9.2, 6.35, 5.656], [6.109, 9.168, 7.373], [3.425, 6.862, 7.459], [9.32, 3.759, 5.4], [9.901, 7.508, 3.12], [2.598, 5.099, 10.271], [6.153, 9.068, 9.943], [6.004, 3.233, 5.396], [6.336, 1.086, 7.355], [7.565, 5.841, 3.152], [0.857, 8.647, 5.134], [4.19, 2.342, 0.221], [2.582, 3.722, 6.156], [8.458, 4.024, 0.094], [7.602, 6.371, 0.354], [6.06, 3.076, 2.316], [6.642, 0.594, 2.324], [0.402, 8.331, 7.471], [0.746, 5.454, 4.384], [6.472, 3.713, 7.953], [8.721, 6.082, 8.117], [10.555, 1.051, 5.551], [1.847, 8.948, 9.697], [5.819, 4.261, 10.523], [8.973, 3.526, 7.891], [3.605, 9.429, 7.925], [3.735, 9.108, 5.456], [8.862, 0.91, 7.625], [0.276, 0.166, 9.403], [8.847, 9.119, 8.226], [1.688, 10.498, 6.894], [0.927, 8.13, 1.244], [10.446, 6.781, 10.167], [2.585, 5.541, 2.226]], "Ti": [[9.74, 5.099, 6.897], [2.839, 9.098, 0.724]], "Y": [[4.794, 5.009, 6.766], [7.704, 7.556, 6.826], [7.642, 9.82, 3.591], [5.883, 7.726, 1.1]], "Zr": [[7.222, 10.328, 8.69], [10.103, 9.946, 6.51], [7.46, 5.014, 9.309], [7.605, 2.535, 6.512], [1.937, 1.694, 5.868], [4.707, 7.905, 8.795]]}}, "run_times": ["melt and quench on the learned potential PET-MAD-S 1.6 (with VASP's single points, to correct its pressure), 6 runs (98 to 100 atoms): 4,722 to 13,597 s each on 4 vCPUs (AMD EPYC, Intel Xeon).", "r²SCAN+rVV10 relaxation in VASP, 6 runs (98 to 100 atoms): 352 to 1,405 s each on 16 vCPUs (AMD EPYC).", "r²SCAN response to a field in VASP, 4 runs (100 atoms): 974 to 2,596 s each on 16 vCPUs (AMD EPYC, Intel Xeon).", "r²SCAN+rVV10 force constants in VASP, 4 runs (100 atoms): 719 to 922 s each on 16 vCPUs (Intel Xeon).", "r²SCAN+rVV10 elastic constants in VASP, 6 runs (98 to 100 atoms): 1,121 to 2,693 s each on 16 vCPUs (AMD EPYC, Intel Xeon).", "HSE06 levels in VASP, 4 runs (100 atoms): 194 to 354 s each on 16 vCPUs (AMD EPYC, Intel Xeon).", "r²SCAN optical spectrum in VASP, 4 runs (100 atoms): 554 to 1,175 s each on 16 vCPUs (AMD EPYC, Intel Xeon)."]}